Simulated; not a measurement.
{"formula": "CuTcO4", "space_group": "Cmcm", "property": "refractive index and optical absorption", "method": {"name": "r²SCAN by independent particles, moved to HSE06's gap, without excitons, local fields, phonons or spin–orbit coupling", "program": "dft", "known_error": "In our tests on 54 crystals with direct gaps over 1.2 eV, it missed the refractive index measured below the gap by 3% on average, while Abbe numbers were about a quarter too high, and absorption near the edge was often only half the measured."}, "notes": ["The onsets share the error of HSE06's gap. In our tests on nine compounds of Cu with an early transition metal, HSE06 was usually too wide, by 0.3 eV on average, and in two such oxides of Ag it was within 0.25.", "Coordinates of k are in the reciprocal axes of the conventional cell.", "The remaining notes are on the crystal's structure and ground state.", "r²SCAN puts Cu's and Ag's filled d levels too high, so such a compound's gap is typically 0.8 to 1.5 eV too narrow, and can close."], "structure": {"cell": {"a": 5.805, "b": 8.317, "c": 6.481}, "sites": [["Cu", "4a", 0, 0, 0], ["Tc", "4c", 0, 0.3552, 0.25], ["O", "8f", 0, 0.2321, 0.0338], ["O", "8g", 0.249, 0.4734, 0.25]], "relaxed_in": "r²SCAN", "starting_structure": "a calculated one from the Alexandria database"}, "values": {"refractive_index_at_long_wavelengths": 3.19, "electronic_permittivity": 10.2, "refractive_index_at_589_nm": 3.59, "refractive_index_at_589_nm_by_polarisation": {"along a": 4.02, "along b": 4.34, "along c": 1.92}, "birefringence_at_long_wavelengths": 0.411, "birefringence_at_589_nm": 2.421, "abbe_number": null, "onset_of_direct_absorption_at_1_per_μm_eV": 1.13, "onset_above_band_gap_eV": 0.12, "onset_of_direct_absorption_at_10_per_μm_eV": 1.49, "direct_absorption_at_589_nm_per_μm": 52, "efficiency_of_an_ideal_solar_cell_0.5_μm_thick_by_direct_absorption_percent": 28.6}, "ground_state": {"method": "r²SCAN", "program": "dft", "energy_above_hull_meV_per_atom": 0, "magnetic_order": "none"}, "notes_on_the_results": {"notes": ["Every transition is moved up by 0.54 eV, which makes the least direct gap 1.11 eV, as in HSE06. The band gap in HSE06 is 1.02 eV, and without phonons nothing is absorbed between the two.", "The transition across r²SCAN's least direct gap, at the zone-boundary point k = (0, 1, 0), is weak: its Kane energy 2|p|²/m is 0.39 eV, as a mean over polarisations (1.2 along a, 0.00 along b and 0.00 along c). No transition at that point up to 3.0 eV higher has a mean Kane energy of 1 eV.", "Some polarisation reaches 1 per μm at 1.11 eV, and at 1.48 eV all of them do, a spread of 0.36 eV. By axis, it is first reached at 1.11 eV along a, 1.48 eV along b and 1.18 eV along c.", "Up to 8 eV, the mean ε₂, smoothed by 0.1 eV, has peaks of 16 at 2.1 eV, 6.7 at 4.8 eV and 4.8 at 7.5 eV.", "Light of 589 nm lies above the direct gap, so the index there is the real part of a complex one, which we haven't tested and which can change fast with the wavelength. The mean index doesn't rise from 656 nm to 486, where it is 3.85 and 1.73, so it has no Abbe number.", "Sunlight (AM1.5G) offers 47.4 mA/cm² above the band gap of 1.02 eV, of which a film 500 nm thick on a mirror, with no reflection at its front, absorbs 43.0 by direct transitions. With only the radiative loss of a perfect absorber with that gap, a film's efficiency would be 28.6%."]}, "run_times": {"this_property": ["HSE06 single point with band energies (12 atoms, 108 k-points, bands at 2 k-points): 32 s on 16 vCPUs (Intel Xeon).", "r²SCAN single point with independent-particle optics (12 atoms, 192 k-points, 96-point k-mesh for the optics, 103 bands, k·p interpolation between the k-points): 63 s on 4 vCPUs (Intel Xeon).", "r²SCAN single point with independent-particle optics (12 atoms, 192 k-points, 1 k-point for the optics, 26 empty bands): 37 s on 4 vCPUs (Intel Xeon).", "Together these used 15 vCPU-minutes."]}}